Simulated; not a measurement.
{"formula": "HgCd2S3", "space_group": "Cmc2_1", "property": "dielectric response", "method": {"name": "r²SCAN perturbation theory for the field, and r²SCAN+rVV10 finite displacements for the vibrations, at 0 K", "program": "dft", "known_error": "In our tests against measurements, in r²SCAN, electronic permittivities of main-group and closed-shell compounds were typically 4% too high (65 crystals), and static ones under 20 were 4% off (85, mostly measured at room temperature)."}, "notes": ["In our tests on crystals that have gaps under 1.5 eV and no Pb or Bi, the electronic permittivity was up to 40% off.", "The indices and the reflectance, at normal incidence, hold well below the gap and above the vibrations, and the polarisability is by Clausius and Mossotti's relation. A single permittivity is a mean over directions, and the single index and the reflectance follow from the mean electronic permittivity. The principal indices are listed lowest first, and the birefringence is their spread.", "Tensors have x along a and y in the plane of a and b, and a Born tensor is that of the atom at its site's listed position, with a row for each direction of the field. An element's sites are numbered in the structure's order.", "The listed frequencies are harmonic, at Γ and transverse, with each degenerate set given once. Stability away from Γ wasn't calculated.", "The static permittivity is for a cell that keeps its shape, so it leaves out any part from a piezoelectric strain.", "The values leave out spin–orbit coupling.", "The remaining notes are on the crystal's structure and ground state.", "Without spin–orbit coupling, a narrow gap in r²SCAN+rVV10 of a compound of Sb, Te, Hg or Tl can be too wide as well as too narrow."], "caution": "Some of these results are doubtful; see the notes after them.", "structure": {"cell": {"a": 12.447, "b": 7.189, "c": 6.767}, "sites": [["Hg", "4a", 0, 0.1678, 0], ["Cd", "8b", 0.1669, 0.3331, 0.4997], ["S", "4a", 0, 0.1683, 0.6216], ["S", "8b", 0.1679, 0.3351, 0.125]], "relaxed_in": "r²SCAN+rVV10", "starting_structure": "a calculated one from the Alexandria database"}, "values": {"static_permittivity": 11.4, "electronic_permittivity": 6.33, "ionic_permittivity": 5.09, "refractive_index": 2.51, "principal_refractive_indices": [2.506, 2.511, 2.528], "birefringence": 0.023, "reflectance_below_the_gap": 0.186, "electronic_polarisability_Å3_per_formula_unit": 23.1, "static_permittivity_tensor": [[11.1, 0, 0], [0, 11.0, 0], [0, 0, 12.2]], "electronic_permittivity_tensor": [[6.28, 0, 0], [0, 6.31, 0], [0, 0, 6.39]], "born_charges_e": [{"site": "Hg", "mean": 2.56, "tensor": [[2.52, 0, 0], [0, 2.5, 0.11], [0, -0.14, 2.67]]}, {"site": "Cd", "mean": 2.21, "tensor": [[2.19, -0.14, 0.1], [0.13, 2.19, 0.06], [-0.11, -0.07, 2.24]]}, {"site": "S1", "mean": -2.35, "tensor": [[-2.21, 0, 0], [0, -2.33, -0.05], [0, -0.04, -2.5]]}, {"site": "S2", "mean": -2.31, "tensor": [[-2.34, -0.02, -0.06], [-0.09, -2.28, -0.03], [-0.04, -0.01, -2.33]]}], "infrared_active_frequencies_cm-1": [28, 41, 43, 51, 53, 59, 64, 111, 116, 120, 127, 209, 217, 219, 238, 261, 264, 269, 273, 275, 275, 284, 298, 298, 298], "permittivity_that_each_adds": [0.06, 0.08, 0.29, 0.22, 0.09, 0.01, 0.01, 0.02, 0.01, 0.01, 0.0, 1.51, 1.32, 1.33, 0.01, 0.02, 0.03, 0.01, 0.0, 0.03, 0.02, 0.0, 0.0, 0.0, 0.01], "other_optical_frequencies_cm-1": [29, 55, 63, 120, 236, 270, 276, 284], "highest_polar_longitudinal_frequency_cm-1": 301}, "ground_state": {"method": "r²SCAN+rVV10", "program": "dft", "energy_above_hull_meV_per_atom": 17, "magnetic_order": "none"}, "notes_on_the_results": {"notes": ["The least direct gap is only 0.99 eV in r²SCAN, whose gaps are usually too narrow, so the electronic permittivity and the figures that follow from it may be too large. In our tests r²SCAN's ε∞ was 7% above measurement in GaAs, but 29% in Cu₂O, whose band edge has d states.", "Of the 5.09 that the ions add to the mean permittivity, 1.51 comes from the vibration at 209 cm⁻¹ (kinetic energy 82% S and 14% Cd), 1.33 from that at 219 cm⁻¹ (80% S and 17% Cd) and 1.32 from that at 217 cm⁻¹ (81% S and 16% Cd). The lowest vibration that adds 0.1 or more is at 43 cm⁻¹ (46% Cd and 44% Hg), and adds 0.29. The polar vibrations' mean frequency, weighted by what each adds and taken over inverse squares, is 109 cm⁻¹. That leaves out those under 41 cm⁻¹, which together add only 0.06.", "The lowest optical vibration's kinetic energy is 70% Hg and 21% Cd, and the highest one's 92% S."]}, "run_times": {"this_property": ["r²SCAN+rVV10 finite-difference Γ-point phonons with their ground state (12 atoms, 96 k-points): 2.8 min on 16 vCPUs (AMD EPYC).", "r²SCAN DFPT permittivity and Born charges with their ground state (12 atoms, 96 k-points, 336-point k-mesh for the density and further k-points of its own for the field's response): 2.5 min on 16 vCPUs (AMD EPYC).", "Together these used 84 vCPU-minutes."]}}